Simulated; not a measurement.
{"formula": "RaAmF5", "space_group": "C2/c", "property": "relaxed structure and formation energy", "method": {"name": "r²SCAN", "program": "dft", "known_error": "On compounds of Pa to Cm in our tests, with or without rVV10, it missed over 50 measured formation enthalpies by 0.07 to 0.08 eV per atom and 147 volumes by 2.2% on average."}, "notes": ["One compound that might be among its lowest competing phases, Ra₄Am₃F₁₇ (structure by analogy, space group P1, with 48 atoms in its primitive cell), went uncalculated, so the energy above the hull may be too low.", "DFT took every step of the relaxation. No distortion of lower symmetry was looked for, except any that an order of spins or orbitals brings, so the crystal may be unstable against one.", "The values with spin–orbit coupling rest on a further run, with no atom moved and the spins started along c. All the others leave it out. With Pa to Cm we haven't tested the coupling's effect on the formation energy against measurement, and it can differ much between functionals and between programs.", "The hull is built from a list of measured and predicted phases of these elements, in the same method. Most of those were relaxed by a learned potential and then loosely by DFT, which in a few left the potential's cell as it was.", "In our tests the cohesive energies of Th to Cm missed by up to 1 eV per atom.", "The density takes Am's mass number as 243.", "A label such as F1 counts that element's sites, in the structure's order.", "The formation energy is relative to bcc Ra, distorted double hcp Am (antiferromagnetic in r²SCAN, unlike the real metal) and F₂ molecules.", "Our list of phases has no other structure of this formula, so none was compared.", "Nearly all the compounds of Am and Ra from which the hull is built are copies of like elements' compounds, so a missing competing phase is likelier than usual.", "A partly filled 5f shell has several states in r²SCAN, and a calculation can end in one that is up to 0.1 eV per atom above the lowest, with another gap and another ranking of the magnetic orders. In our tests against measurement, r²SCAN bound trivalent americium too weakly, by about 0.8 eV for each Am atom, and tetravalent by 0.4. So it can make americium divalent where it really isn't.", "The moments on americium are the spins alone, without the orbital moment. In trivalent americium, the usual kind, the orbital moment cancels the spin, so americium may really have no moment.", "Radium and americium have no stable isotopes, so this crystal is radioactive.", "With spin–orbit coupling a gap in r²SCAN is usually too narrow, so it needn't be nearer the real one than the gap without.", "r²SCAN can choose the wrong magnetic order, or give one to a crystal that really has none."], "caution": "Some of these results are doubtful; see the notes after them.", "structure": {"cell": {"a": 4.569, "b": 16.84, "c": 6.131, "beta": 92.67}, "sites": [["Ra", "4e", 0, 0.174, 0.25], ["Am", "4e", 0, 0.4266, 0.25], ["F", "4e", 0, 0.8836, 0.25], ["F", "8f", 0.0149, 0.3146, 0.012], ["F", "8f", 0.2215, 0.4623, 0.5963]], "relaxed_in": "r²SCAN", "before_relaxation": {"source": "a guess, made by putting other elements into another crystal's structure, with its cell estimated from like compounds, by learned potentials and a fit to DFT's volumes", "space_group": "C2/c", "cell": {"a": 4.524, "b": 17.082, "c": 6.304, "beta": 92.29}, "sites": [["Ra", "4e", 0, 0.175, 0.25], ["Am", "4e", 0, 0.425, 0.25], ["F", "4e", 0, 0.8794, 0.25], ["F", "8f", 0.0104, 0.313, 0.006], ["F", "8f", 0.2271, 0.4625, 0.598]]}}, "values": {"formation_energy_eV_per_atom": -4.066, "energy_above_hull_meV_per_atom": 0, "cohesive_energy_eV_per_atom": 5.23, "band_gap_eV": 0.91, "gap_is_direct": false, "least_direct_gap_eV": 0.94, "density_g_per_cm3": 7.95, "volume_Å3_per_atom": 16.83, "magnetic_order": "antiferromagnetic", "kind_of_order_is_decided_in_this_method": true, "net_moment_μB_per_formula_unit": 0.0, "formation_energy_with_spin_orbit_eV_per_atom": -4.08, "band_gap_with_spin_orbit_eV": 0.55, "dimensions_of_bonding": 3, "is_polar": false, "nearest_neighbours_Å": {"Am–F": 2.35, "Ra–F": 2.77}, "neighbours": {"Ra": "10 F (8 at 2.77 to 2.80 and 2 at 3.22 Å)", "Am": "8 F (2 at 2.35, 4 at 2.39 and 2 at 2.40 Å) [AmF₈ square antiprism]", "F1": "2 Am at 2.40 Å (145° apart) and 2 Ra at 3.22 Å", "F2": "1 Am at 2.39 Å and 3 Ra (1 at 2.78, 1 at 2.79 and 1 at 2.80 Å)", "F3": "2 Am at 2.35 and 2.39 Å (113° apart) and 1 Ra at 2.77 Å"}, "shortest_distances_of_other_pairs_Å": {"Am–Am": 3.94}, "lowest_mixture_of_other_formulas": [{"formula": "RaAm2F8", "space_group": "C2/m", "share_of_atoms": 0.786, "formation_energy_eV_per_atom": -4.058, "structure_is_by_analogy": true}, {"formula": "RaF2", "space_group": "Fm-3m", "share_of_atoms": 0.214, "formation_energy_eV_per_atom": -4.072}], "energy_above_that_mixture_meV_per_atom": -5}, "notes_on_the_results": {"notes": ["Through its 10 F, Ra shares faces with 2 Am, edges with 6 Ra and 3 Am, and corners with 2 Ra and 2 Am. Through its 8 F, Am shares faces with 2 Ra, edges with 3 Ra and 2 Am, and corners with 2 Ra and 2 Am.", "The relaxed crystal is itself among the listed phases, one built by analogy with a form of BaYF₅.", "The band gap is indirect, from a point near k = (0.35, 0, 0.46) to the zone-boundary point k = (0, 1, 0.5). The least direct gap lies at the zone-boundary point k = (0, 1, 0.5). r²SCAN puts the filled 5f levels of americium too high and the empty ones too low, so the real gap may be much wider than r²SCAN's, as it was by 1.5 to 2 eV in our tests of three dioxides. Here k is in the reciprocal axes of the conventional cell."]}, "run_times": {"relaxation_and_ground_state": ["r²SCAN single point, 3 runs (14 atoms, spin-polarised): from 61 s (48 k-points, light settings) to 96 s (40 k-points) on 4 vCPUs (Intel Xeon), summing to 3.8 min.", "r²SCAN single point, 10 runs (spin-polarised): from 21 s (28 atoms, 24 k-points, light settings) to 83 s (14 atoms, 162 k-points) on 16 vCPUs (Intel Xeon), summing to 6.7 min.", "r²SCAN relaxation (14 atoms, 80 k-points, spin-polarised, 8 steps): 2.9 min on 16 vCPUs (Intel Xeon).", "r²SCAN single point with band energies, 3 runs (14 atoms, spin-polarised): from 42 s (48 k-points, bands at 16 k-points) to 2.3 min (162 k-points, bands at 173 k-points) on 16 vCPUs, summing to 4.5 min.", "r²SCAN+SOC single point with band energies, 2 runs (14 atoms, 48 k-points): 3.4 min (bands at 16 k-points) and 14 min (with a search for the band edges over many further k-points) on 16 vCPUs (Intel Xeon).", "Together these used 8.7 vCPU-hours."]}}